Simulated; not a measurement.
{"formula": "SrGdCuSe3", "space_group": "Pnma", "property": "orbital make-up of the electronic states", "method": {"name": "r²SCAN+rVV10, with Löwdin's projections of the states", "program": "our DFT code", "known_error": "In our tests on 61 crystals, our DFT code and VASP agreed within 0.05 eV on a centre and 1 point on a share nine times in ten, but another choice of orbitals often changes a share by 10 to 60% of itself, and typically moves a centre by 0.1 eV, or by 0.3 for an early metal's d and 0.7 for a metal's p."}, "notes": ["Our DFT code projects the states on free atoms' orbitals, made orthogonal by Löwdin's method, and our own script averages over energy, so counts and shares are approximate.", "A shell's centre is the mean energy of the middle 80% of its filled states, over all its element's atoms, and its marks are the means around their 10% and 90% points. Its count includes its share of the bonds, so a formally empty shell has one too.", "r²SCAN puts Gd's filled 4f states about 3 eV too high, and its empty ones too low.", "Energies are from the valence-band top, and states are counted down to −12 eV, or −17 for Gd 5d and Se 4p. A shell may have gaps between its marks, so its centre is a mean and needn't be a level. Weight in a distant band can pull a mark far out, and the centre too.", "The shares of the highest filled and the lowest empty state are means over any states that are degenerate with them. Those within 0.3 eV can differ, since a flatter band nearby can outweigh that state.", "The rest of the states lies in shells that aren't named, such as most elements' outer s, or in no orbital, as between the atoms. Most metals' empty p shells aren't projected on, so their neighbours' counts and shares take in part of that weight.", "The empty d shell of Sr is projected on for the shares, and not for the counts.", "The d shells of Sr and Gd are wide enough to take in part of the neighbours' states, so their weight in the filled states can be too high.", "These states are calculated without spin–orbit coupling, which would split Gd 4f and Se 4p.", "The remaining notes are on the crystal's structure and ground state.", "The gap in r²SCAN+rVV10 is typically 20 to 30% too narrow, by our tests.", "r²SCAN+rVV10 can choose the wrong magnetic order, or give one to a crystal that really has none."], "caution": "The crystal's structure or ground state is in some doubt; see the notes after the results.", "structure": {"cell": {"a": 10.679, "b": 4.086, "c": 13.452}, "sites": [["Sr", "4c", 0.2278, 0.25, 0.0001], ["Gd", "4c", 0.4848, 0.25, 0.2429], ["Cu", "4c", 0.2623, 0.25, 0.7217], ["Se", "4c", 0.0874, 0.25, 0.6054], ["Se", "4c", 0.2383, 0.25, 0.328], ["Se", "4c", 0.4474, 0.25, 0.6144]], "relaxed_in": "r²SCAN+rVV10", "starting_structure": "a calculated one from the Materials Project"}, "values": {"filled_shells": {"Gd 5d": {"electrons_per_atom": 2.0, "centre_eV": null, "lower_mark_eV": null, "upper_mark_eV": -1.0}, "Gd 4f": {"electrons_per_atom": 7.1, "centre_eV": -4.93, "lower_mark_eV": -5.0, "upper_mark_eV": -4.8}, "Cu 3d": {"electrons_per_atom": 9.8, "centre_eV": -1.88, "lower_mark_eV": -3.3, "upper_mark_eV": -0.7}, "Se 4p": {"electrons_per_atom": 4.9, "centre_eV": -2.72, "lower_mark_eV": -4.3, "upper_mark_eV": -0.8}}, "shares_within_0.3_eV_of_the_valence_band_top_percent": {"Se 4p": 56, "Cu 3d": 36, "Gd 5d": 2, "Gd 4f": 2, "Sr 4d": 2, "the rest": 2}, "shares_within_0.3_eV_of_the_conduction_band_bottom_percent": {"Gd 5d": 59, "Sr 4d": 22, "Se 4p": 7, "Cu 3d": 4, "Gd 4f": 3, "the rest": 6}, "shares_of_the_highest_filled_state_percent": {"Se 4p": 62, "Cu 3d": 34, "Gd 4f": 3, "Sr 4d": 1, "the rest": 1}, "shares_of_the_lowest_empty_state_percent": {"Gd 5d": 57, "Sr 4d": 25, "Se 4p": 6, "Cu 3d": 6, "the rest": 6}}, "ground_state": {"method": "r²SCAN+rVV10", "program": "our DFT code", "energy_above_hull_meV_per_atom": 0, "magnetic_order": "antiferromagnetic", "kind_of_order_is_decided_in_this_method": false}, "notes_on_the_results": {"notes": ["Part of Gd 5d lies far down, among the s bands, which pull its lower mark down to −11.6 eV, and can pull its centre too, which comes out at −3.62 eV, so neither is given as a value.", "The remaining notes are on the crystal's structure and ground state.", "The magnetic order is undecided, since the lowest states are too close to rank with confidence.", "The gap depends on the order: in r²SCAN+rVV10 and on the same k-points, another state, with a net moment of 3.5 μB per formula unit, has a gap that is 0.12 eV narrower."]}, "run_times": {"this_property": ["Our DFT code, r²SCAN+rVV10 single point with density of states, 2 runs (24 atoms, 54 k-points, 420-point k-mesh for the density of states, spin-polarised): 11 min each on 16 vCPUs (AMD EPYC).", "Of these, the runs added for the analysis of the shells (methods run: r²SCAN+rVV10) used 3.0 vCPU-hours.", "Of these, the runs added for the analysis of the band edges (methods run: r²SCAN+rVV10) used 3.0 vCPU-hours.", "A calculation may also rest on runs that weren't added for it."]}}